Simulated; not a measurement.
{"formula": "CaZrN2", "space_group": "R-3m", "property": "band gap", "method": {"name": "HSE06, without phonons or spin–orbit coupling, but for the values that name the coupling", "program": "dft", "known_error": "In our tests on 150 semiconductors to which it gave 1 to 4 eV, HSE06 missed the measured gap by 0.3 eV on average, and was up to about 1 eV too narrow in ionic ones."}, "notes": ["Coordinates of k are in the reciprocal axes of the conventional cell."], "structure": {"cell": {"a": 3.31, "c": 16.788}, "sites": [["Ca", "3a", 0, 0, 0], ["Zr", "3b", 0, 0, 0.5], ["N", "6c", 0, 0, 0.2383]], "relaxed_in": "r²SCAN", "starting_structure": "a calculated one from the Materials Project"}, "values": {"band_gap_eV": 1.4, "gap_type": "indirect", "valence_top_at": "Γ", "conduction_bottom_at": "zone-boundary point k = (0, 0.5, 1)", "least_direct_gap_eV": 2.13, "least_direct_gap_at": "zone-boundary point k = (0, 0.5, 1)", "band_gap_with_spin_orbit_eV": 1.38}, "ground_state": {"method": "r²SCAN", "program": "dft", "energy_above_hull_meV_per_atom": 0, "band_gap_eV": 0.83, "magnetic_order": "none"}, "notes_on_the_results": {"notes": ["The gap with spin–orbit coupling is HSE06's, less the 0.02 eV that the coupling takes from the gap in r²SCAN on this structure."]}, "run_times": {"this_property": ["HSE06 single point with band energies (4 atoms, 256 k-points, bands at 1 k-point): 9 s on 16 vCPUs (AMD EPYC).", "r²SCAN+SOC single point with band energies (4 atoms, 256 k-points, with a search for the band edges over many further k-points): 7 s on 4 vCPUs (AMD EPYC).", "Together these used 2.9 vCPU-minutes.", "Of these, the runs added for a study of the band edges with spin–orbit coupling (methods run: r²SCAN+SOC) used 28 vCPU-seconds.", "A calculation may also rest on runs that weren't added for it."]}}